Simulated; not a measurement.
{"formula": "C10H20Cl2N4Pd", "space_group": "P2_1/c", "property": "orbital make-up of the electronic states", "method": {"name": "r²SCAN+rVV10, with Löwdin's projections of the states", "program": "our DFT code", "known_error": "In our tests on 61 crystals, our DFT code and VASP agreed within 0.05 eV on a centre and 1 point on a share nine times in ten, but another choice of orbitals often changes a share by 10 to 60% of itself, and typically moves a centre by 0.1 eV, or by 0.3 for an early metal's d and 0.7 for a metal's p."}, "notes": ["Our DFT code projects the states on free atoms' orbitals, made orthogonal by Löwdin's method, and our own script averages over energy, so counts and shares are approximate.", "A shell's centre is the mean energy of the middle 80% of its filled states, over all its element's atoms, and its marks are the means around their 10% and 90% points. Its count includes its share of the bonds, so a formally empty shell has one too.", "What a shell has below the lowest energy that is counted, as in the 2s bands of N, O and F, is left out, so its count can be short.", "Energies are from the valence-band top, and states are counted down to −12 eV. A shell may have gaps between its marks, so its centre is a mean and needn't be a level. Weight in a distant band can pull a mark far out, and the centre too.", "The shares of the highest filled and the lowest empty state are means over any states that are degenerate with them. Those within 0.3 eV can differ, since a flatter band nearby can outweigh that state.", "The rest of the states lies in shells that aren't named, such as most elements' outer s, or in no orbital, as between the atoms. Most metals' empty p shells aren't projected on, so their neighbours' counts and shares take in part of that weight.", "The remaining notes are on the crystal's structure and ground state.", "In a crystal of molecules, the gap in r²SCAN+rVV10 was typically 35 to 45% narrower than by G₀W₀ in our tests."], "values": {"filled_shells": {"N 2p": {"electrons_per_atom": 3.3, "centre_eV": -4.87, "lower_mark_eV": -8.9, "upper_mark_eV": -0.5}, "H 1s": {"electrons_per_atom": 0.7, "centre_eV": -5.8, "lower_mark_eV": -9.7, "upper_mark_eV": -3.0}, "Pd 4d": {"electrons_per_atom": 8.7, "centre_eV": -1.93, "lower_mark_eV": -4.8, "upper_mark_eV": -0.4}, "C 2p": {"electrons_per_atom": 2.8, "centre_eV": -5.79, "lower_mark_eV": -8.8, "upper_mark_eV": -3.2}, "Cl 3p": {"electrons_per_atom": 5.5, "centre_eV": -2.3, "lower_mark_eV": -4.3, "upper_mark_eV": -0.8}}, "shares_within_0.3_eV_of_the_valence_band_top_percent": {"N 2p": 54, "Pd 4d": 28, "H 1s": 8, "C 2p": 6, "Cl 3p": 2, "the rest": 2}, "shares_within_0.3_eV_of_the_conduction_band_bottom_percent": {"Pd 4d": 44, "Cl 3p": 24, "N 2p": 14, "C 2p": 3, "H 1s": 2, "the rest": 13}, "shares_of_the_highest_filled_state_percent": {"N 2p": 57, "Pd 4d": 25, "H 1s": 9, "C 2p": 6, "Cl 3p": 1, "the rest": 2}, "shares_of_the_lowest_empty_state_percent": {"Pd 4d": 44, "Cl 3p": 24, "N 2p": 13, "H 1s": 3, "C 2p": 2, "the rest": 14}}, "structure": {"cell": {"a": 7.761, "b": 8.443, "c": 11.653, "beta": 118.14}, "sites": [["N", "4e", 0.1492, 0.0949, 0.1808], ["N", "4e", 0.2711, 0.1777, 0.8115], ["H", "4e", 0.0647, 0.1121, 0.3845], ["H", "4e", 0.1312, 0.6108, 0.774], ["H", "4e", 0.1343, 0.1793, 0.6121], ["H", "4e", 0.2778, 0.0122, 0.4962], ["H", "4e", 0.2672, 0.5544, 0.3735], ["H", "4e", 0.2646, 0.5375, 0.2206], ["H", "4e", 0.2966, 0.1814, 0.9959], ["H", "4e", 0.3697, 0.5434, 0.8238], ["H", "4e", 0.4836, 0.0011, 0.8658], ["H", "4e", 0.4874, 0.2202, 0.4817], ["Pd", "2a", 0, 0, 0], ["C", "4e", 0.1836, 0.2465, 0.1977], ["C", "4e", 0.2209, 0.5043, 0.7974], ["C", "4e", 0.2163, 0.0859, 0.4089], ["C", "4e", 0.3244, 0.0121, 0.8182], ["C", "4e", 0.3292, 0.2397, 0.434], ["Cl", "4e", 0.2113, 0.7142, 0.5659]], "relaxed_in": "r²SCAN+rVV10", "starting_structure": "a measured one from the Crystallography Open Database"}, "ground_state": {"method": "r²SCAN+rVV10", "program": "our DFT code", "energy_above_hull_meV_per_atom": 161, "magnetic_order": "none"}, "run_times": {"this_property": ["Our DFT code, r²SCAN+rVV10 single point with density of states (74 atoms, 36 k-points, 336-point k-mesh for the density of states): 2.1 min on 16 vCPUs (Intel Xeon)."]}}